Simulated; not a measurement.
{"formula": "Sc5TaC4", "space_group": "C2/m", "property": "orbital make-up of the electronic states", "method": {"name": "r²SCAN, with Löwdin's projections of the states", "program": "our DFT code", "known_error": "In our tests on 61 crystals, our DFT code and VASP agreed within 0.05 eV on a centre and 1 point on a share nine times in ten, but another choice of orbitals often changes a share by 10 to 60% of itself, and typically moves a centre by 0.1 eV, or by 0.3 for an early metal's d and 0.7 for a metal's p."}, "notes": ["Our DFT code projects the states on free atoms' orbitals, made orthogonal by Löwdin's method, and our own script averages over energy, so counts and shares are approximate.", "A shell's centre is the mean energy of the middle 80% of its filled states, over all its element's atoms, and its marks are the means around their 10% and 90% points. Its count includes its share of the bonds, so a formally empty shell has one too.", "Energies are from the Fermi level, and states are counted down to −17 eV. A shell may have gaps between its marks, so its centre is a mean and needn't be a level. Weight in a distant band can pull a mark far out, and the centre too.", "Densities of states are of both spins, and are converged to about 5%, except beside narrow peaks and in dips. Those at the Fermi level are averaged over about 0.1 eV, so beside a steep edge they take in its tail.", "The rest of the states lies in shells that aren't named, such as most elements' outer s, or in no orbital, as between the atoms. Most metals' empty p shells aren't projected on, so their neighbours' counts and shares take in part of that weight.", "The d shell of Sc is wide enough to take in part of the neighbours' states, so its weight in the filled states and at the Fermi level can be too high.", "These states are calculated without spin–orbit coupling, which would split Ta 5d."], "structure": {"cell": {"a": 14.25, "b": 3.26, "c": 6.569, "beta": 103.22}, "sites": [["Sc", "2a", 0, 0, 0], ["Sc", "4i", 0.3334, 0, 0.6486], ["Sc", "4i", 0.3396, 0, 0.1857], ["Ta", "2c", 0, 0, 0.5], ["C", "4i", 0.1629, 0, 0.5848], ["C", "4i", 0.4994, 0, 0.7421]], "relaxed_in": "r²SCAN", "starting_structure": "a calculated one from the Alexandria database"}, "values": {"filled_shells": {"Sc 3d": {"electrons_per_atom": 1.7, "centre_eV": -1.96, "lower_mark_eV": null, "upper_mark_eV": -0.3}, "Ta 5d": {"electrons_per_atom": 3.6, "centre_eV": null, "lower_mark_eV": null, "upper_mark_eV": -1.1}, "C 2p": {"electrons_per_atom": 3.5, "centre_eV": -2.45, "lower_mark_eV": -4.1, "upper_mark_eV": -1.1}}, "states_at_the_fermi_level_per_eV_per_atom": 0.31, "mean_states_per_eV_per_atom_in_ranges_from_the_fermi_level": {"−1.5 to 0 eV": 0.51, "−0.3 to 0 eV": 0.54, "0 to 0.3 eV": 0.26, "0 to 1.5 eV": 0.41}, "shares_at_the_fermi_level_percent": {"Sc 3d": 65, "C 2p": 11, "Ta 5d": 8, "the rest": 15}, "states_at_the_fermi_level_per_eV_per_atom_of_its_element": {"Sc 3d": 0.41, "Ta 5d": 0.26, "C 2p": 0.085}}, "ground_state": {"method": "r²SCAN", "program": "our DFT code", "energy_above_hull_meV_per_atom": 0, "magnetic_order": "none"}, "notes_on_the_results": {"notes": ["Part of Ta 5d lies far down, among the s bands, which pull its lower mark down to −9.5 eV, and can pull its centre too, which comes out at −3.57 eV, so neither is given as a value.", "Part of Sc 3d lies far down, among the s bands, which pull its lower mark down to −7.1 eV, so that isn't given as a value.", "Within 1.5 eV of the Fermi level the density of states, per eV and atom and averaged over about 0.1 eV, is highest (0.91) at the lower end of that range. Within 1.5 eV of the Fermi level it is lowest (0.25) at +0.20 eV."]}, "run_times": {"this_property": ["Our DFT code, r²SCAN single point with density of states (10 atoms, 726 k-points, 4,851-point k-mesh for the density of states): 71 s on 16 vCPUs (Intel Xeon)."]}}